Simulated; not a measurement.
{"formula": "GeH2At2", "space_group": "C2/m", "property": "refractive index and optical absorption", "method": {"name": "r²SCAN with spin–orbit coupling, by independent particles, with the shift that would give HSE06's gap without the coupling, and without excitons, local fields or phonons", "program": "dft", "known_error": "In our tests it missed 15 measured gaps of compounds of Tl, Pb or Bi by 0.4 eV on average, mostly too low, and eight refractive indices were 4% too high."}, "notes": ["Each transition is smeared by 0.1 eV, which limits how well an onset is placed.", "Local fields would lower the index and the absorption most for light polarised perpendicular to its layers. In our tests on four layered semiconductors, that index less the one within the layers was 0.2 to 0.6 too high, so a large birefringence may be half the real one, and a small one many times too small or of the wrong sign.", "The remaining notes are on the crystal's structure and ground state.", "Nearly all the compounds of At from which the hull is built are copies of like elements' compounds, so a missing competing phase is likelier than usual.", "Spin–orbit coupling, left out unless a result names it, is strong in At. In our r²SCAN tests it raised four astatides' formation energies by 0.2 eV per At atom, lowered KAtF₄'s by as much, and narrowed the astatides' gaps by up to 0.9 eV.", "The gap in r²SCAN+rVV10 is typically 20 to 30% too narrow, by our tests.", "With spin–orbit coupling a gap in r²SCAN+rVV10 is usually too narrow, so it needn't be nearer the real one than the gap without."], "caution": "Some of these results are doubtful; see the notes after them.", "structure": {"cell": {"a": 7.463, "b": 4.308, "c": 9.141, "beta": 89.99}, "sites": [["Ge", "2a", 0, 0, 0], ["H", "4i", 0.0032, 0, 0.4593], ["At", "4i", 0.3334, 0, 0.8012]], "relaxed_in": "r²SCAN+rVV10", "starting_structure": "a guess, made by putting other elements into another crystal's structure, with its cell estimated from like compounds, by learned potentials and a fit to DFT's volumes"}, "values": {"refractive_index_at_long_wavelengths": 2.88, "electronic_permittivity": 8.31, "refractive_index_at_589_nm": 4.13, "refractive_index_at_589_nm_by_polarisation": {"along c": 2.9, "along a": 4.63, "along b": 4.64}, "birefringence_at_long_wavelengths": 0.479, "birefringence_at_589_nm": 1.734, "abbe_number": null, "onset_of_direct_absorption_at_1_per_μm_eV": 1.88, "onset_above_band_gap_eV": 0.29, "onset_of_direct_absorption_at_10_per_μm_eV": 2.04, "direct_absorption_at_589_nm_per_μm": 16, "efficiency_of_an_ideal_solar_cell_0.5_μm_thick_by_direct_absorption_percent": 20.5}, "ground_state": {"method": "r²SCAN+rVV10", "program": "dft", "energy_above_hull_meV_per_atom": 25, "magnetic_order": "none"}, "notes_on_the_results": {"notes": ["Every transition is moved up by 0.32 eV, which without the coupling would make the least direct gap 2.55 eV, as in HSE06. The coupling narrows r²SCAN's least direct gap by 0.66 eV, to 1.57 eV, which the shift makes 1.88 eV. It narrows r²SCAN's band gap by 0.49 eV, and the same change turns the 2.08 eV in HSE06 into 1.59 eV.", "The absorption at 589 nm is rough: near that height above the edge, a sum on this k-mesh without the coupling is up to 20% off the converged absorption. The absorption that is given below without the coupling is the converged one.", "The polarisations' onsets lie close together: their spread, from where one reaches 1 per μm to where all do, is 0.08 eV.", "Up to 9 eV, the mean ε₂, smoothed by 0.1 eV, has 5 peaks, of which the lowest in energy and the most prominent are 8.1 at 2.2 eV, 15 at 3.2 eV, 11 at 4.3 eV and 4.5 at 7.6 eV.", "Light of 589 nm lies above the direct gap, so the index there is the real part of a complex one, which we haven't tested and which can change fast with the wavelength. The mean index doesn't rise from 656 nm to 486, where it is 3.78 and 3.73, so it has no Abbe number.", "Sunlight (AM1.5G) offers 25.7 mA/cm² above the band gap of 1.59 eV, of which a film 500 nm thick on a mirror, with no reflection at its front, absorbs 17.3 by direct transitions. With only the radiative loss of a perfect absorber with that gap, a film's efficiency would be 20.5%.", "Without the coupling, by the same functional and shift, absorption would reach 1 per μm at 2.55 eV, which is 0.47 eV above its band gap of 2.08 eV; the index at 589 nm would be 3.10; a film's efficiency would be 9.1%.", "The remaining notes are on the crystal's structure and ground state.", "The crystal's structure is within 0.1 Å of space group P-3m1."]}, "run_times": {"this_property": ["r²SCAN single point, 2 runs (5 atoms): 6 s (81 k-points) and 16 s (240 k-points) on 4 vCPUs (Intel Xeon).", "r²SCAN single point with band energies, 4 runs (5 atoms, 81 k-points): from 8 s (bands at 11 k-points) to 18 s (bands at 126 k-points) on 4 vCPUs (Intel Xeon), summing to 47 s.", "HSE06 single point with band energies (5 atoms, 81 k-points, bands at 4 k-points): 28 s on 16 vCPUs (Intel Xeon).", "r²SCAN+SOC single point with band energies (5 atoms, 81 k-points, with a search for the band edges over many further k-points): 36 s on 16 vCPUs (AMD EPYC).", "r²SCAN+SOC single point with independent-particle optics (5 atoms, 144 k-points, 3,888-point k-mesh for the optics, 54 empty bands): 10 min on 16 vCPUs (AMD EPYC).", "r²SCAN single point with independent-particle optics (5 atoms, 144 k-points, 3,888-point k-mesh for the optics, 27 empty bands): 58 s on 16 vCPUs (AMD EPYC).", "r²SCAN single point with independent-particle optics (5 atoms, 120 k-points, 27 empty bands, k·p interpolation between the k-points): 7.0 min on 4 vCPUs (Intel Xeon).", "Together these used 3.8 vCPU-hours."]}}